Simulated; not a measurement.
{"molecule": "BH2(NHtBu)", "what": "The cross section and rate for the ionisation of (tert-butylamino)borane by electrons, with its polarisability, in the gas", "formula": "C4H12BN", "ligands": {"NHtBu": "tert-butylamido"}, "about": "Each species is calculated as one molecule in vacuum, in its lowest form found. Molecules are chosen to fill series, and some have never been made.", "series": ["The ions of MH2(NHtBu), in the gas", "The ions of B(NHtBu)X2, in the gas", "The ions of BH2X, in the gas"], "method": {"structure": "The lowest form found of the neutral, a singlet, from starts that the learned potential OrbMol-v2 proposed. It was relaxed in ωB97X-D3(BJ), in PySCF.", "cross_section": "The binary-encounter-Bethe (BEB) model of Kim and Rudd (Phys. Rev. A 50, 3954), a formula with no fitted constant, on the binding and kinetic energies of Hartree–Fock orbitals from PySCF 2.15.1. Those are in def2-TZVP. The level with the largest share (100%) of the orbital that ωB97X-D3(BJ)'s ion lacks is moved to ωB97M-V's vertical ionisation energy, as is any that lies above that, and the others keep Hartree–Fock's energies, which are often too deep. The rates depend strongly on those levels, so they're rougher than the peak. It's the total over all the ions that a collision gives, but leaves out excitation followed by autoionisation. Orbitals of like energies are listed together.", "on_G₀W₀'s_levels": "The same sum, on ωB97X-D3(BJ)'s orbitals in that basis, with their binding energies from PySCF's G₀W₀ (density-fitted, by analytic continuation), and with no level moved. Each estimates a band of the photoelectron spectrum, without spin–orbit coupling, though beyond about 20 eV a real band often breaks up into satellites. Levels that DFT puts deeper than 40 eV only keep DFT's energies, and are marked so. A level's make-up is Löwdin's, in the free atoms' orbitals.", "dipole_and_polarisability": "ωB97M-V without its VV10 term, in PySCF, with all electrons in x2c-TZVPPall and diffuse functions. The polarisability is the electronic part alone, from the dipole in small static fields."}, "checks_against_measurements": ["On 13 measured peak cross sections of main-group molecules (etchants, CO2 and halides of Si, Ga, Ge and Sn), BEB on Hartree–Fock's levels is off by a mean of 1.54 Å² (20.6%), and it misses the limits that were set beforehand (20% in values, 50% in their differences, and 85% of those with the right sign). Its mean signed error is -9.8%, and its largest is 3.71 Å². Its differences between related molecules are 38% off, and 10 of the 11 that are clearly not zero have the right sign. On those 13, BEB on G₀W₀'s levels is off by 22.7%, and misses the limits too. On 7 more (alcohols, oxides of nitrogen and C2H2), which are too few to judge, the two are off by 12.5% and 20.6%, or 16.1% and 19.5% with a rough value for SiMe4.", "The rates, and the cross sections away from the peak, aren't checked.", "On 240 measured photoelectron bands up to 20 eV, of 50 small closed-shell molecules with no metal (matched in order), G₀W₀ is off by a mean of 0.24 eV (1.6%) and at most 1.0 eV, which passes the limit of 3% that was set beforehand. On 58 measured first bands of closed shells, many with heavy atoms, G₀W₀ is off by a mean of 0.15 eV (1.3%) and at most 0.5 eV, which passes the limit of 3% that was set beforehand. Radicals' aren't checked.", "On 16 measured polarisabilities (of hydrides, halides, three metallocenes and OsO4), ωB97M-V is off by a mean of 0.31 Å³ (3.6%), which passes the limit of 6% that was set beforehand, as do its trends. It had no case like this one, so this counts as unchecked."], "vertical_ionisation_energy_eV": {"ωB97M-V": 9.87, "PBE0-D3(BJ)": 9.69, "r²SCAN-D4": 9.61, "B2GP-PLYP-D3(BJ)": 9.88, "CCSD(T)": 9.98}, "Hartree–Fock_orbitals_[binding_eV,kinetic_eV,electrons]": [[10.8, 39.9, 2, "moved to the ionisation energy"], [12.2, 24.7, 2], [12.8, 35.2, 2], [13.3, 33.0, 2], [13.9, 32.8, 2], [14.0, 28.4, 2], [14.5, 29.2, 2], [15.0, 26.8, 2], [15.4, 27.3, 2], [16.5, 26.2, 4], [17.6, 29.4, 2], [19.2, 34.5, 2], [21.1, 37.9, 2], [25.5, 34.6, 4], [28.4, 40.9, 2], [32.7, 45.7, 2], [206.1, 296.6, 2], [305.6, 435.9, 8], [423.1, 601.8, 2]], "BEB_cross_section_Å²": {"10 eV": 0.0152, "12 eV": 0.259, "15 eV": 1.29, "20 eV": 4.52, "30 eV": 9.6, "50 eV": 13.9, "70 eV": 14.9, "100 eV": 14.6, "200 eV": 11.6, "500 eV": 6.81, "1000 eV": 4.13}, "its_peak": {"eV": 76, "Å²": 15.0}, "BEB_rate_coefficient_for_Maxwellian_electrons_m³_per_s": {"kT = 2 eV": {"value": 2.1e-16, "with_the_methods'_highest_and_lowest_ionisation_energies": [2.1e-16, 2.3e-16]}, "kT = 3 eV": {"value": 2.1e-15, "with_the_methods'_highest_and_lowest_ionisation_energies": [2e-15, 2.2e-15]}, "kT = 5 eV": {"value": 1.6e-14, "with_the_methods'_highest_and_lowest_ionisation_energies": [1.6e-14, 1.6e-14]}, "kT = 10 eV": {"value": 9.3e-14, "with_the_methods'_highest_and_lowest_ionisation_energies": [9.3e-14, 9.4e-14]}}, "on_G₀W₀'s_levels": {"G₀W₀_levels_[binding_eV,kinetic_eV,electrons,make-up]": [[10.1, 40.5, 2, "60% N 2p"], [11.6, 24.4, 2, "50% H 1s, 34% B 2p"], [12.0, 36.2, 2, "66% C 2p, 22% H 1s"], [12.5, 33.6, 2, "60% C 2p, 28% H 1s"], [13.1, 33.6, 2, "35% C 2p, 31% H 1s"], [13.4, 29.1, 2, "57% C 2p, 42% H 1s"], [13.7, 30.3, 2, "51% C 2p, 38% H 1s"], [14.2, 27.3, 2, "58% C 2p, 34% H 1s"], [14.5, 28.1, 2, "38% H 1s, 30% C 2p"], [15.4, 27.0, 4, "59% C 2p, 28% H 1s"], [16.4, 30.1, 2, "56% C 2p, 21% H 1s"], [17.6, 35.2, 2, "46% N 2p, 25% H 1s"], [19.1, 38.9, 2, "26% N 2p, 23% H 1s"], [22.6, 35.4, 4, "47% C 2s, 32% H 1s"], [24.7, 42.1, 2, "39% C 2s, 20% H 1s"], [28.1, 46.1, 2, "39% N 2s, 27% C 2s"], [185.6, 296.1, 2, "99% B 1s", "DFT's"], [279.7, 435.5, 8, "99% C 1s", "DFT's"], [392.1, 601.3, 2, "100% N 1s", "DFT's"]], "BEB_cross_section_Å²": {"12 eV": 0.247, "15 eV": 1.72, "20 eV": 5.49, "30 eV": 11.1, "50 eV": 15.6, "70 eV": 16.5, "100 eV": 16.0, "200 eV": 12.6, "500 eV": 7.36, "1000 eV": 4.45}, "its_peak": {"eV": 74, "Å²": 16.5}, "BEB_rate_coefficient_for_Maxwellian_electrons_m³_per_s": {"kT = 2 eV": 2.5e-16, "kT = 3 eV": 2.5e-15, "kT = 5 eV": 1.9e-14, "kT = 10 eV": 1.1e-13}, "agreement": "Its first level, at 10.14 eV, is 3% above ωB97M-V's vertical ionisation energy. Its peak is 10% above that on Hartree–Fock's levels, and its rate at kT = 3 eV is 21% above theirs."}, "in_ωB97M-V": {"dipole_moment_D": 2.1, "mean_polarisability_Å³": 11.2}, "atoms_in_ωB97X-D3(BJ)_Å": "B 0.000 0.000 0.000; H 0.298 -1.074 -0.437; H -1.139 0.259 0.283; C 2.714 2.140 -1.030; C 2.404 1.013 -0.034; C 2.882 -0.324 -0.597; C 3.102 1.294 1.305; N 0.950 0.992 0.200; H 3.798 2.224 -1.204; H 2.357 3.110 -0.647; H 2.218 1.949 -1.994; H 2.395 -0.551 -1.557; H 2.670 -1.150 0.098; H 3.970 -0.282 -0.763; H 2.886 0.492 2.028; H 2.753 2.247 1.736; H 4.193 1.363 1.173; H 0.623 1.873 0.573", "run_times": ["ωB97X-D3(BJ) relaxations of a neutral species, with its vibrations, and its single points in four functionals and with spin–orbit coupling, and its ions at that structure, its Hartree–Fock orbitals and its dipole in small fields, in PySCF (18 atoms): 386 s on 8 vCPUs (AMD EPYC).", "ωB97X-D3(BJ) single points of a neutral and its cation, with the neutral's Hartree–Fock orbitals and G0W0 levels, in PySCF (18 atoms): 69 s on 4 vCPUs (AMD EPYC)."]}